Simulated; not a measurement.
{"formula": "TlAg2RhF8", "space_group": "P2/m", "property": "relaxed structure and formation energy", "method": {"name": "r²SCAN", "program": "our DFT code", "known_error": "On oxides and halides in our tests, it missed measured formation enthalpies by 0.07 eV per atom and volumes by 1% on average. Its competing phases and elements may have used any of our builds. Put on one zero, their energies agreed within 0.13 meV per atom in nine of ten, but about one magnetic run in fifty ended in another state."}, "notes": ["The values with spin–orbit coupling rest on a further run, with no atom moved. All the others leave it out. In our tests on six compounds, our DFT code and VASP differed by 0.01 eV per atom on average in the coupling's effect on the formation energy.", "The hull is built from a list of measured and predicted phases of these elements, in the same method. Most of those were relaxed by a learned potential and then loosely by DFT, which in a few left the potential's cell as it was.", "In our tests the cohesive energies of 22 transition metals missed by 0.4 eV per atom on average, and a compound carries its elements' errors in proportion.", "Without spin–orbit coupling, which lowers free atoms of Tl, Pb, Bi and Po, the cohesive energy is too high.", "A label such as F1 counts that element's sites, in the structure's order.", "The formation energy is relative to hcp Tl, fcc Ag, fcc Rh and F₂ molecules.", "Our list of phases has no other structure of this formula, so none was compared.", "r²SCAN puts Cu's and Ag's filled d levels too high, so such a compound's gap is typically 1 to 2 eV too narrow, and can close."], "caution": "Some of these results are doubtful; see the notes after them.", "structure": {"cell": {"a": 4.968, "b": 6.758, "c": 5.496, "beta": 92.12}, "sites": [["Tl", "1a", 0, 0, 0], ["Ag", "2l", 0.5, 0.2664, 0.5], ["Rh", "1b", 0, 0.5, 0], ["F", "2m", 0.3349, 0, 0.2477], ["F", "2n", 0.3207, 0.5, 0.222], ["F", "4o", 0.1439, 0.2779, 0.8055]], "relaxed_in": "r²SCAN", "before_relaxation": {"source": "a calculated one from the Alexandria database", "space_group": "P2/m", "cell": {"a": 5.24, "b": 6.905, "c": 5.497, "beta": 92.14}, "sites": [["Tl", "1a", 0, 0, 0], ["Ag", "2l", 0.5, 0.2628, 0.5], ["Rh", "1b", 0, 0.5, 0], ["F", "2m", 0.2861, 0, 0.2944], ["F", "2n", 0.2607, 0.5, 0.2789], ["F", "4o", 0.1836, 0.2801, 0.841]]}}, "values": {"formation_energy_eV_per_atom": -1.648, "energy_above_hull_meV_per_atom": 35, "cohesive_energy_eV_per_atom": 3.34, "band_gap_eV": 0.45, "gap_is_direct": true, "least_direct_gap_eV": 0.45, "density_g_per_cm3": 6.08, "volume_Å3_per_atom": 15.36, "magnetic_order": "none", "formation_energy_with_spin_orbit_eV_per_atom": -1.637, "band_gap_with_spin_orbit_eV": 0.45, "least_direct_gap_with_spin_orbit_eV": 0.45, "dimensions_of_bonding": 3, "is_polar": false, "nearest_neighbours_Å": {"Rh–F": 1.97, "Tl–F": 2.11, "Ag–F": 2.35}, "neighbours": {"Tl": "6 F (2 at 2.11 and 4 at 2.29 Å) [TlF₆ octahedron, angles 70 to 110°]", "Ag": "6 F (2 at 2.35, 2 at 2.40 and 2 at 2.49 Å) and 1 Ag at 3.16 Å [AgF₆ octahedron, angles 79 to 100°]", "Rh": "6 F (2 at 1.97 and 4 at 1.99 Å) [RhF₆ octahedron, angles 82 to 98°]", "F1": "1 Tl at 2.11 Å and 2 Ag at 2.40 Å", "F2": "1 Rh at 1.97 Å and 2 Ag at 2.35 Å", "F3": "1 Rh at 1.99 Å, 1 Tl at 2.29 Å and 1 Ag at 2.49 Å"}, "shortest_distances_of_other_pairs_Å": {"Tl–Rh": 3.38, "Ag–Rh": 3.96}, "lowest_mixture_of_other_formulas": [{"formula": "Ag3RhF6", "space_group": "P2_1/c", "share_of_atoms": 0.556, "formation_energy_eV_per_atom": -1.463, "structure_is_by_analogy": true}, {"formula": "TlF3", "space_group": "Pnma", "share_of_atoms": 0.333, "formation_energy_eV_per_atom": -2.006, "structure_is_from": "the Materials Project"}, {"formula": "RhF3", "space_group": "R-3c", "share_of_atoms": 0.111, "formation_energy_eV_per_atom": -1.811, "structure_is_from": "the Materials Project"}], "energy_above_that_mixture_meV_per_atom": 35}, "notes_on_the_results": {"notes": ["DFT reaches this structure both by itself and after a learned potential has taken the relaxation's first steps. No distortion of lower symmetry was looked for, except any that an order of spins or orbitals brings, so the crystal may be unstable against one.", "With a gap as narrow as this crystal's, r²SCAN can put the wrong valley lowest, as it does in Ge.", "The crystal's relaxation moved far from the starting structure.", "Through its 6 F, Tl shares edges with 2 Rh, and corners with 8 Ag. Through its 6 F, Ag shares edges with 2 Ag, and corners with 4 Tl and 4 Rh. Through its 6 F, Rh shares edges with 2 Tl, and corners with 8 Ag.", "No lower state came from starting with parallel or opposed spins.", "The band gap is direct, at Γ.", "Spin–orbit coupling changes the gap by at most a third, and on average narrows the direct gaps by under a third of the least one, so the bands are taken not to be inverted by it."]}, "run_times": {"relaxation_and_ground_state": ["The learned potential PET-MAD, first guess at the structure, which DFT may not use (12 atoms): 17 s on 4 vCPUs (AMD EPYC).", "Our DFT code, r²SCAN single point, 7 runs (12 atoms): from 11 s (72 k-points, light settings) to 31 s (256 k-points) on 4 vCPUs (Intel Xeon), summing to 2.6 min.", "Our DFT code, r²SCAN relaxation, 2 runs (12 atoms): 16 s (200 k-points, 2 steps) and 49 s (108 k-points, 12 steps) on 16 vCPUs (Intel Xeon).", "Our DFT code, r²SCAN relaxation, 3 runs (12 atoms): from 13 s (60 k-points, 2 steps) to 43 s (54 k-points, 14 steps) on 4 vCPUs (Intel Xeon), summing to 76 s.", "Our DFT code, r²SCAN single point with band energies (12 atoms, 126 k-points, bands at 210 k-points): 15 s on 16 vCPUs (Intel Xeon).", "Our DFT code, r²SCAN single point with band energies (12 atoms, 126 k-points, bands at 5 k-points): 16 s on 4 vCPUs (Intel Xeon).", "Our DFT code, r²SCAN+SOC single point with band energies, 2 runs (12 atoms, 72 k-points): 13 s (bands at 13 k-points) and 13 s (with a search for the band edges over many further k-points) on 16 vCPUs (Intel Xeon).", "Together these used 46 vCPU-minutes."]}}